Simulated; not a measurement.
{"material": "amorphous Sn₇₂Si₂₈ oxide", "family": "amorphous oxide semiconductors", "design": {"base": "Sn", "second": "Si", "second_percent": 28, "third": null, "third_percent": 0, "fourth": null, "fourth_percent": 0}, "nominal_atomic_percent": {"O": 66.67, "Si": 9.33, "Sn": 24.0}, "method": "One cell of this glass, which learned potentials quenched from the melt and DFT then relaxed. One cell's values scatter about the glass's. Springs kept the hot anions from pairing. So fast a quench leaves more disorder than a real glass has, and the composition may really crystallise or unmix. VASP then calculated the cells in r²SCAN+rVV10 at one k-point, without spin. A cell counts as relaxed if no force is over 0.15 eV/Å. A learned potential proposes how the ions follow a strain or a field, and directions in which it slides are pinned. That can leave one cell's modulus a fifth too high. The moduli are Voigt's averages, an upper bound. Neighbours are counted within 1.32 times the cation's usual distance to its three nearest anions, and their means are over the cations. The mean bond length averages each kind of bond's median. The formation energy is from the elements' crystals and molecules, whose runs had their own cutoff and k-meshes, with no correction. The electrons' responses are plain r²SCAN's. ε∞ is from our DFT code, by perturbation theory on a 3×3×3 mesh, with the cells as VASP had relaxed them. The ions' part of κ is VASP's, with Born charges from a finite field at one k-point. The spectrum is VASP's, of independent electrons on a 3×3×3 mesh, with the empty bands raised by HSE06's shift. Tauc's line is fitted where α is 30,000 to 200,000 per cm, and no gap is given where it ends well below the cells' lowest transitions. The index is at 633 nm, from our DFT code's ε∞, with that spectrum's dispersion.", "check_against_measurements": {"summary": "Against measurements on dense films and bulk glasses of oxides and oxynitrides, this method's mean error, and its root-mean-square error in a change, were: density 1% low and 5% (45 cases); Young's modulus 18% low and 21% (29 cases); index 1% high and 3% (34 cases); dielectric constant κ 3% low and 37% (76 cases); Tauc gap 13% low and 23% (31 cases, and 1 with no value). Over amorphous materials of all sorts, they were 1% high and 2% for 50 bond lengths, and 1% high and 13% for 53 coordination numbers. No formation energy or thermal conductivity was compared. Those cases had ε∞ from VASP's finite field at one k-point, so the index and κ with our DFT code's ε∞ haven't been compared with measurements.", "properties": {"density": {"bar": "met", "least_change_taken_as_resolved": "12%"}, "Young's modulus": {"bar": "missed, with an error in a change of 21% (23% among films), against a bar of 11% and 64% for predicting no change", "least_change_taken_as_resolved": "26%"}, "refractive index": {"bar": "missed, with an error in a change of 4.1% among films, against a bar of 3.5% and 19% for predicting no change", "least_change_taken_as_resolved": "7%"}, "dielectric constant κ": {"bar": "missed, with an error in a change of 37% (45% among films), against a bar of 15% and 90% for predicting no change", "least_change_taken_as_resolved": "57%"}, "mean bond length": {"bar": "missed, with an error in a change of 2.7% among films, against a bar of 2% and 22% for predicting no change", "least_change_taken_as_resolved": "4%"}, "mean coordination number": {"bar": "missed, with an error in a change of 13% (15% among films), against a bar of 10% and 69% for predicting no change", "least_change_taken_as_resolved": "17%"}}}, "atoms_in_the_cell": {"O": 66, "Si": 9, "Sn": 24}, "density_g_per_cm3": 5.469, "youngs_modulus_gpa": 105.428, "mean_coordination": 5.273, "mean_bond_length_angstrom": 1.97, "formation_energy_ev_per_atom": -2.035, "static_dielectric_constant": 11.615, "refractive_index": 1.947, "bulk_modulus_gpa": 83.676, "shear_modulus_gpa": 40.863, "electronic_dielectric_constant": 3.66, "hse06_gap_between_levels_at_gamma_ev": 2.967, "failures": [], "structure_from_the_learned_potential": {"cubic_cell_side_angstrom": 10.845, "positions_angstrom": {"O": [[9.708, 7.274, 9.227], [8.232, 7.355, 0.394], [2.976, 1.138, 0.697], [3.125, 6.452, 1.362], [10.318, 5.743, 1.714], [2.706, 8.259, 7.772], [2.678, 1.131, 3.371], [7.879, 4.669, 0.974], [0.055, 1.931, 3.56], [0.075, 9.341, 7.465], [5.504, 5.577, 0.114], [3.619, 3.695, 4.312], [10.428, 4.39, 9.838], [5.551, 8.244, 2.044], [1.737, 6.354, 9.35], [8.2, 2.507, 9.695], [3.267, 6.682, 3.845], [7.684, 5.276, 9.231], [0.97, 8.687, 10.563], [5.849, 10.418, 0.117], [7.268, 1.951, 7.02], [0.693, 4.371, 4.592], [4.888, 8.156, 5.793], [8.047, 9.933, 7.937], [0.856, 3.534, 7.353], [5.165, 3.496, 9.146], [9.214, 10.057, 10.512], [10.673, 6.771, 6.711], [2.155, 10.731, 8.512], [5.766, 2.136, 0.183], [8.108, 6.682, 2.854], [10.369, 6.955, 4.122], [9.101, 4.116, 3.884], [3.638, 10.286, 6.374], [7.978, 5.873, 5.361], [5.059, 0.804, 4.971], [5.621, 0.722, 2.442], [1.731, 3.705, 2.166], [3.614, 3.412, 7.212], [4.347, 5.893, 8.368], [3.948, 9.636, 3.964], [5.926, 4.627, 6.783], [10.171, 1.623, 6.276], [0.25, 0.005, 1.208], [6.503, 9.979, 5.822], [1.766, 8.638, 5.162], [4.671, 9.939, 8.691], [6.398, 2.953, 4.098], [1.99, 1.525, 5.946], [8.734, 8.933, 5.442], [2.104, 2.461, 9.345], [8.595, 0.83, 4.301], [3.931, 8.363, 10.636], [10.347, 1.438, 8.914], [5.662, 5.519, 2.899], [2.94, 4.484, 10.485], [0.158, 10.497, 4.697], [6.351, 8.19, 9.791], [4.298, 3.357, 1.793], [10.273, 8.392, 1.954], [10.561, 2.52, 1.035], [9.071, 4.33, 7.053], [1.946, 9.184, 2.175], [7.896, 1.098, 1.238], [7.348, 7.642, 7.374], [2.375, 5.622, 6.396]], "Si": [[10.125, 1.071, 4.724], [6.338, 0.82, 1.02], [7.673, 9.062, 6.635], [9.71, 7.031, 2.62], [0.629, 9.229, 1.175], [3.277, 9.789, 7.913], [4.907, 9.772, 5.346], [5.191, 9.249, 10.075], [4.705, 4.403, 7.824]], "Sn": [[0.728, 7.973, 8.714], [3.14, 7.267, 5.843], [1.412, 1.55, 1.818], [10.034, 5.327, 5.499], [1.394, 4.373, 9.136], [8.982, 2.45, 7.803], [2.24, 3.708, 5.796], [6.961, 1.316, 5.232], [6.757, 3.836, 10.378], [1.188, 1.448, 7.819], [7.224, 4.808, 3.828], [4.545, 2.07, 3.376], [9.262, 5.739, 10.592], [8.253, 8.704, 9.54], [3.723, 6.37, 10.218], [3.454, 4.955, 2.68], [3.629, 8.177, 2.423], [7.482, 5.691, 7.3], [10.631, 8.519, 5.656], [10.652, 3.868, 2.657], [3.777, 2.659, 10.619], [6.595, 6.699, 1.4], [9.437, 1.127, 10.84], [2.215, 10.623, 4.765]]}}, "structure_relaxed_by_dft": {"cubic_cell_side_angstrom": 10.808, "positions_angstrom": {"O": [[9.682, 7.252, 9.192], [8.218, 7.331, 0.408], [2.973, 1.122, 0.682], [3.105, 6.441, 1.35], [10.283, 5.736, 1.707], [2.71, 8.223, 7.761], [2.67, 1.129, 3.35], [7.868, 4.632, 0.982], [0.056, 1.926, 3.54], [0.096, 9.353, 7.424], [5.482, 5.558, 0.11], [3.606, 3.683, 4.3], [10.391, 4.365, 9.792], [5.518, 8.231, 2.029], [1.724, 6.334, 9.305], [8.164, 2.488, 9.656], [3.253, 6.658, 3.84], [7.658, 5.254, 9.202], [0.972, 8.654, 10.539], [5.849, 10.376, 0.121], [7.229, 1.944, 6.996], [0.691, 4.363, 4.569], [4.883, 8.123, 5.787], [8.023, 9.923, 7.92], [0.828, 3.504, 7.32], [5.155, 3.474, 9.104], [9.187, 10.013, 10.489], [10.639, 6.76, 6.711], [2.169, 10.684, 8.523], [5.752, 2.118, 0.187], [8.068, 6.668, 2.852], [10.338, 6.933, 4.112], [9.061, 4.098, 3.872], [3.618, 10.248, 6.353], [7.952, 5.879, 5.345], [5.025, 0.813, 4.97], [5.608, 0.708, 2.451], [1.729, 3.708, 2.154], [3.588, 3.381, 7.188], [4.344, 5.877, 8.32], [3.942, 9.602, 3.944], [5.9, 4.609, 6.728], [10.113, 1.591, 6.242], [0.244, 0.029, 1.196], [6.484, 9.95, 5.798], [1.773, 8.593, 5.155], [4.699, 9.902, 8.645], [6.38, 2.957, 4.083], [1.972, 1.493, 5.925], [8.707, 8.896, 5.426], [2.086, 2.44, 9.32], [8.547, 0.814, 4.255], [3.897, 8.351, 10.587], [10.307, 1.399, 8.886], [5.633, 5.507, 2.884], [2.933, 4.47, 10.437], [0.153, 10.443, 4.645], [6.326, 8.132, 9.783], [4.282, 3.347, 1.775], [10.223, 8.393, 1.965], [10.523, 2.535, 1.02], [9.03, 4.305, 7.024], [1.926, 9.188, 2.193], [7.889, 1.098, 1.253], [7.325, 7.624, 7.377], [2.347, 5.581, 6.389]], "Si": [[10.078, 1.051, 4.686], [6.332, 0.809, 1.032], [7.647, 9.041, 6.62], [9.668, 7.024, 2.614], [0.611, 9.216, 1.178], [3.288, 9.752, 7.896], [4.892, 9.746, 5.33], [5.178, 9.216, 10.045], [4.687, 4.375, 7.781]], "Sn": [[0.726, 7.97, 8.681], [3.143, 7.219, 5.848], [1.416, 1.563, 1.804], [10.008, 5.313, 5.495], [1.391, 4.356, 9.086], [8.952, 2.425, 7.772], [2.218, 3.666, 5.766], [6.932, 1.314, 5.207], [6.737, 3.815, 10.352], [1.182, 1.41, 7.802], [7.2, 4.809, 3.815], [4.531, 2.068, 3.364], [9.237, 5.716, 10.555], [8.222, 8.67, 9.506], [3.701, 6.357, 10.168], [3.442, 4.944, 2.667], [3.6, 8.157, 2.417], [7.447, 5.672, 7.275], [10.602, 8.494, 5.625], [10.609, 3.859, 2.644], [3.77, 2.648, 10.571], [6.565, 6.693, 1.387], [9.415, 1.124, 10.806], [2.207, 10.576, 4.731]]}}, "run_times": ["r²SCAN response to a field in our DFT code, 4 runs (99 to 102 atoms): 29 to 35 s each on one H100."]}